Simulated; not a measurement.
{"property": "migration barrier, by several methods", "host": "LaAlO3", "host_structure": "rhombohedral", "defect": "interstitial N", "charge": -1, "unpaired_electrons": 0, "definition": "The highest point of the lowest path that was found on which the guest can travel without end in at least one direction, counted from the defect's lowest form (a form is a relaxed local minimum), at a fixed charge and spin. As for diffusion in equilibrium, the path needn't pass through that form, though a guest that starts there has to get out of it first. The guest may take a host atom's site while that atom stays beside it (within 3.3 Å for the lowest form, unless the path has a lower one, and about 4.7 Å on the way, or 0.3 Å more in the larger cell). It leaves out the energy to form the defect, and any trapping at others. That path is r²SCAN's, for travel in all three dimensions, to within about 0.05 eV. A rough first look in r²SCAN tried the charges +3, +1, −1 and −3. This one was taken as the lowest of those over part of the gap. It needn't be the stable one at a given Fermi level.", "in_every_method": "The structures are r²SCAN's, in fixed supercells on the host's r²SCAN lattice, and the other methods' values are at those. A method shares the doubts of those that it builds on. There is no zero-point, thermal or spin–orbit term, and the two functionals have no added dispersion term. The values are for supercells with no spin polarisation, and a state with opposite moments on two parts of the defect can be lower. A charged cell has a uniform background, and no correction, which would nearly cancel in a barrier.", "check_against_measurements": "The only measured barriers of interstitials in oxides were of H, Li and He in TiO₂, SnO₂ and In₂O₃. The methods agreed far better with each other than with those. The search can miss a lower form or path, which no later method would mend, and a measured barrier can include trapping or be along a harder direction.", "methods": [{"method": "r²SCAN", "program": "dft", "how": "Plane-wave PAW DFT, on the host's r²SCAN lattice, with the supercell fixed and all atoms free. Forms were relaxed from many starts and joined by climbing-image elastic bands, in r²SCAN at 420 eV, in 80 sites with one mean-value k-point. The search then went on from its low forms and hops in 270 sites with the Γ point. In all it took 167 relaxations and 144 bands in r²SCAN. r²SCAN's barrier is from single points on the deciding structures, at 520 eV with one mean-value k-point. Those runs were made earlier, and aren't among the times below.", "known_error": "It missed 5 measured barriers in oxides by 0.42 eV on average (at worst 1.16 too low).", "barrier_eV": 1.17}, {"method": "HSE06", "program": "dft", "how": "r²SCAN's value, plus the change from r²SCAN to HSE06 in self-consistent single points, in 80 sites at 520 eV with one mean-value k-point.", "known_error": "It missed 5 measured barriers in oxides by 0.44 eV on average (at worst 1.17 too low).", "barrier_eV": 1.35}, {"method": "RPA+ on r²SCAN's orbitals", "program": "dft", "how": "r²SCAN's value, plus the change from r²SCAN to exact exchange with random-phase correlation and a local short-range correction, evaluated once on r²SCAN's orbitals. That is for the whole cell of 80 sites at 500 eV, without the cores' correlation, at the one k-point (½, ½, 0).", "known_error": "It missed 5 measured barriers in oxides by 0.47 eV on average (at worst 1.16 too low). Another k-point moved its change by up to 0.24 eV in a test with a small gap, and by 0.03 or less in four others.", "barrier_eV": 1.22, "each_run_with_its_scf": ["12.1 minutes on 32 vCPUs, with 19 GiB", "11.0 minutes on 32 vCPUs, with 19 GiB"]}, {"method": "RPA+ on HSE06's orbitals", "program": "dft", "how": "HSE06's value, plus the change from HSE06 to exact exchange with random-phase correlation and a local short-range correction, evaluated once on HSE06's orbitals. That is for the whole cell of 80 sites at 500 eV, without the cores' correlation, at the one k-point (½, ½, 0).", "known_error": "It missed 5 measured barriers in oxides by 0.47 eV on average (at worst 1.16 too low). Other k-points moved its change by up to 0.05 eV in five hops in Si and Ge.", "barrier_eV": 1.24, "each_run_with_its_scf": ["14.2 minutes on 32 vCPUs, with 28 GiB", "14.4 minutes on 32 vCPUs, with 28 GiB"]}, {"method": "CCSD(T) embedded in RPA+", "program": "dft", "how": "The value in RPA+ on HSE06's orbitals, plus the change when coupled cluster with singles, doubles and perturbative triples replaces it for 62 electrons on and around 1 N, 5 O, 2 Al and 2 La, in the same cell and at the same k-point. It keeps about 8 to 11 virtual natural orbitals for each occupied one, with an MP2 correction for more. The rest of the crystal stays in RPA+.", "known_error": "It missed 5 measured barriers in oxides by 0.46 eV on average (at worst 1.13 too low). A larger region or more virtual orbitals moved it by up to 0.03 eV in five simple closed-shell hops.", "barrier_eV": 1.3, "each_run_with_its_scf_and_rpa": ["43.2 minutes on 32 vCPUs, with 42 GiB", "42.0 minutes on 32 vCPUs, with 42 GiB"]}], "warnings_in_those_runs": {"correlation_precision": "With these settings, the correlated method runs partly below double precision."}, "structures": {"about": "r²SCAN's places in the smaller cell, in Å, of the atoms near the change, at the minimum and then at the saddle, where like atoms are paired by nearness. The saddle needn't lie beside the minimum, so the arrows needn't show a single hop, and an atom's periodic image may be nearer to the guest than the place that is shown. A star marks CCSD(T)'s region.", "unit_cell_ang": [[5.368, 0.0, 0.0], [-2.684, 4.649, 0.0], [0.0, 0.0, 13.11]], "supercell_ang": [[5.368, 3.099, 8.74], [-5.368, 3.099, 8.74], [0.0, -6.198, 8.74]], "atoms": ["N* 0.00 0.00 0.00 → 0.73 0.61 0.01", "O* -0.59 -1.21 0.43 → -0.48 -0.74 0.16", "Al* -0.05 1.22 1.37 → -0.16 1.12 1.46", "O* 1.40 1.91 0.36 → 1.60 2.15 0.41", "La* -0.05 1.07 -2.04 → -0.11 1.06 -2.04", "La* 2.52 -0.44 0.21 → 2.70 -0.49 0.22", "Al* -0.08 -2.23 -0.96 → -0.08 -2.11 -0.93", "O* 1.19 0.15 2.43 → 1.11 0.13 2.52", "O* -1.37 2.21 0.34 → -1.37 2.09 0.31", "O* 1.19 -1.29 -2.08 → 1.18 -1.25 -2.07", "La -2.75 -0.43 0.18 → -2.80 -0.49 0.20", "O -1.49 0.43 2.35 → -1.55 0.37 2.36", "O 2.67 1.01 -1.90 → 2.74 1.04 -1.92", "O -1.48 -1.47 -2.01 → -1.49 -1.49 -2.08", "Al 2.60 2.62 -0.86 → 2.69 2.66 -0.93", "O 1.39 -2.69 0.16 → 1.37 -2.67 0.19", "La -0.03 -2.10 2.49 → -0.07 -2.04 2.33", "O 0.08 2.61 2.54 → 0.01 2.57 2.54"]}, "run_times": ["r²SCAN single point, in the DFT code, 2 runs (81 atoms): 7 to 8 s each on 16 vCPUs (AMD EPYC).", "HSE06 single point, in the DFT code, 2 runs (81 atoms): 42 to 47 s each on 16 vCPUs (AMD EPYC).", "RPA+ single point on r²SCAN's orbitals, in the DFT code, 2 runs (81 atoms): 663 to 727 s each on 32 vCPUs (AMD EPYC).", "RPA+ single point on HSE06's orbitals, in the DFT code, 2 runs (81 atoms): 852 to 864 s each on 32 vCPUs (AMD EPYC).", "CCSD(T) within RPA+ single point on HSE06's orbitals, in the DFT code, 2 runs (81 atoms): 2,522 to 2,593 s each on 32 vCPUs (AMD EPYC)."]}